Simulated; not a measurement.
{"formula": "ThSe2", "space_group": "Pnma", "property": "electronic permittivity and Born charges", "method": {"name": "HSE06 perturbation theory, with the ions held, on the structure from r²SCAN+rVV10", "program": "dft", "known_error": "In our tests of HSE06 on 19 crystals without moments, the electronic permittivity was typically 2% from the measured one, and at worst 35% too low."}, "notes": ["Those differ slightly, which adds to the error of any difference between the runs, and can by itself fail a check.", "The indices and the reflectance, at normal incidence, hold well below the gap and above the vibrations, and the polarisability is by Clausius and Mossotti's relation. A single permittivity is a mean over directions, and the single index and the reflectance follow from the mean electronic permittivity. The principal indices are listed lowest first, and the birefringence is their spread.", "Tensors have x along a and y in the plane of a and b, and a Born tensor is that of the atom at its site's listed position, with a row for each direction of the field. An element's sites are numbered in the structure's order.", "The structure's stability wasn't tested in HSE06.", "The values leave out spin–orbit coupling.", "The remaining notes are on the crystal's structure and ground state.", "With spin–orbit coupling a gap in r²SCAN+rVV10 is usually too narrow, so it needn't be nearer the real one than the gap without."], "caution": "Some of these results are doubtful; see the notes after them.", "values": {"electronic_permittivity": 9.34, "refractive_index": 3.06, "principal_refractive_indices": [3.053, 3.057, 3.061], "birefringence": 0.008, "reflectance_below_the_gap": 0.257, "electronic_polarisability_Å3_per_formula_unit": 13.4, "electronic_permittivity_tensor": [[9.32, 0, 0], [0, 9.34, 0], [0, 0, 9.37]], "born_charges_e": [{"site": "Th", "mean": 5.59, "tensor": [[5.42, 0, -0.12], [0, 5.65, 0], [-0.39, 0, 5.69]]}, {"site": "Se1", "mean": -2.91, "tensor": [[-3.0, 0, 0.17], [0, -3.24, 0], [0.31, 0, -2.48]]}, {"site": "Se2", "mean": -2.68, "tensor": [[-2.41, 0, -0.24], [0, -2.41, 0], [-0.3, 0, -3.21]]}]}, "structure": {"cell": {"a": 7.599, "b": 4.428, "c": 9.077}, "sites": [["Th", "4c", 0.2518, 0.25, 0.1213], ["Se", "4c", 0.0289, 0.25, 0.8357], ["Se", "4c", 0.1405, 0.25, 0.4298]], "relaxed_in": "r²SCAN+rVV10", "starting_structure": "a measured one from the Crystallography Open Database"}, "ground_state": {"method": "r²SCAN+rVV10", "program": "dft", "energy_above_hull_meV_per_atom": 0, "magnetic_order": "none"}, "notes_on_the_results": {"notes": ["The field's k-mesh was a little too coarse. So HSE06's response is corrected by two thirds of the change that r²SCAN shows from that mesh to a converged one, since HSE06's electronic permittivity changed by about that share in our tests. Uncorrected, the mean electronic permittivity is 9.29.", "Where the gap without exact exchange is narrow or closed, as it is here, HSE06's electronic permittivity can be far off.", "The remaining notes are on the crystal's structure and ground state.", "At its size, the gap in r²SCAN+rVV10 is typically 20 to 40% too narrow, by our tests, and can be under half the real one."]}, "run_times": {"this_property": ["HSE06 single point (12 atoms, 45 k-points): 28 s on 16 vCPUs (AMD EPYC).", "HSE06 DFPT permittivity and Born charges with their ground state (12 atoms, 45 k-points): 26 min on 32 vCPUs (AMD EPYC).", "r²SCAN DFPT permittivity and Born charges with their ground state (12 atoms, 45 k-points): 1.9 min on 16 vCPUs (AMD EPYC).", "r²SCAN DFPT permittivity and Born charges with their ground state (12 atoms, 72 k-points, further k-points of its own for the field's response): 5.6 min on 4 vCPUs (Intel Xeon 6975P-C).", "Together these used 15 vCPU-hours."]}}